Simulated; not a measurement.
{"formula": "CsThSe2F", "space_group": "P2_1/m", "property": "electric field gradients and quadrupole couplings", "method": {"name": "r²SCAN+rVV10", "program": "dft", "known_error": "In our tests on 74 crystals, 83 quadrupole couplings of various elements lay typically 10% from the measured ones, and within 25% four times in five, though small ones can be far off."}, "notes": ["The gradients are for atoms at rest. Vzz is the tensor's principal value of largest size. A coupling is the size of eQVzz/h, for the isotope's tabulated quadrupole moment Q (Stone, IAEA, INDC(NDS)-0833, 2021). A site's number counts its element's sites in the structure's order.", "Spin–orbit coupling is left out, which can move the gradients at and beside Th. In our tests it moved some heavy elements' by next to nothing, and Bi's in Bi₂Se₃ by over half.", "We haven't compared a gradient at Th with measurement, so the known error doesn't cover it.", "The remaining notes are on the crystal's structure and ground state.", "The gap in r²SCAN+rVV10 is typically 20 to 30% too narrow, by our tests."], "caution": "Some of these results are doubtful; see the notes after them.", "values": {"sites": {"Cs": {"Vzz_1e21_V_per_m2": 1.62, "asymmetry": 0.86, "Vzz_axis": "at 88° to its shortest bond (to F)", "isotope": "133Cs", "quadrupole_coupling_size_MHz": 0.134, "highest_NQR_line_MHz": 0.026}, "Th": {"Vzz_1e21_V_per_m2": 19.0, "asymmetry": 0.99, "isotope": "229Th", "quadrupole_coupling_size_MHz": 1428, "highest_NQR_line_MHz": 379}, "Se1": {"Vzz_1e21_V_per_m2": 1.55, "asymmetry": 0.21}, "Se2": {"Vzz_1e21_V_per_m2": -1.87, "asymmetry": 0.3}, "F": {"Vzz_1e21_V_per_m2": 1.21, "asymmetry": 0.2}}}, "structure": {"cell": {"a": 8.247, "b": 4.358, "c": 9.701, "beta": 107.55}, "sites": [["Cs", "2e", 0.2051, 0.25, 0.306], ["Th", "2e", 0.3155, 0.25, 0.8222], ["Se", "2e", 0.6772, 0.25, 0.3692], ["Se", "2e", 0.6879, 0.25, 0.9686], ["F", "2e", 0.0417, 0.25, 0.7675]], "relaxed_in": "r²SCAN+rVV10", "starting_structure": "a calculated one from the Alexandria database"}, "ground_state": {"method": "r²SCAN+rVV10", "program": "dft", "energy_above_hull_meV_per_atom": 27, "magnetic_order": "none"}, "notes_on_the_results": {"notes": ["Where the asymmetry is near 1, Vzz's sign and axis say little."]}, "run_times": {"this_property": ["r²SCAN+rVV10 single point with electric field gradients (10 atoms, 120 k-points): 11 s on 16 vCPUs (Intel Xeon)."]}}